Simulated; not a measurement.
{"formula": "Ca4BiO(PO4)3", "space_group": "P2_1/m", "property": "effective masses", "method": {"name": "r²SCAN without spin–orbit coupling or phonons, as the bare bands' conductivity masses, averaged over each edge's carriers at 300 K", "program": "The DFT code and BoltzTraP2 26.3.1", "known_error": "Without spin–orbit coupling, masses in compounds of Tl, Pb, Bi, Po or At can be far off, and in our tests on two lead chalcogenides were about four times the measured ones or more."}, "notes": ["A carrier's mass is the harmonic mean over directions.", "The distance to the next band is the least at one k-point, among the states within 0.1 eV of the edge.", "Spin–orbit coupling on its heavy atoms can change the masses markedly.", "Coordinates of k are in the reciprocal axes of the conventional cell.", "The remaining notes are on the crystal's structure and ground state.", "With spin–orbit coupling a gap in r²SCAN is usually too narrow, so it needn't be nearer the real one than the gap without."], "caution": "The crystal's structure or ground state is in some doubt; see the notes after the results.", "values": {"electron_mass_mₑ": 1.8, "electron_masses_by_direction_mₑ": {"at 4° from [10−1]": 0.97, "along b": 2.2, "at 4° from [101]": 5.4}, "electron_density_of_states_mass_mₑ": 2.0, "effective_density_of_conduction_states_at_300_K_per_cm3": 7e+19, "conduction_bottom_at": "zone-boundary point k = (0.5, 0, −0.5)", "distance_to_the_next_conduction_band_eV": 0.2, "hole_mass_mₑ": 2.3, "hole_masses_by_direction_mₑ": {"along b": 1.4, "at 3° from [101]": 1.7, "at 4° from [10−1]": 23}, "hole_density_of_states_mass_mₑ": 4.6, "effective_density_of_valence_states_at_300_K_per_cm3": 2.5e+20, "valence_top_at": "near k = (0, 0.4, 0.5)", "distance_to_the_next_valence_band_eV": 0.0}, "structure": {"cell": {"a": 9.425, "b": 6.919, "c": 9.451, "beta": 119.77}, "sites": [["Ca", "2e", 0.0004, 0.25, 0.2648], ["Ca", "2e", 0.7553, 0.25, 0.503], ["Ca", "4f", 0.3374, 0.5022, 0.1692], ["Bi", "2e", 0.2165, 0.25, 0.7171], ["P", "2e", 0.0293, 0.25, 0.9032], ["P", "2e", 0.3732, 0.25, 0.4671], ["P", "2e", 0.5987, 0.25, 0.1303], ["O", "2e", 0.122, 0.25, 0.0903], ["O", "2e", 0.4102, 0.25, 0.0406], ["O", "2e", 0.4642, 0.25, 0.3691], ["O", "2e", 0.4966, 0.25, 0.6507], ["O", "2e", 0.6673, 0.25, 0.0132], ["O", "2e", 0.8442, 0.25, 0.8318], ["O", "2e", 0.9963, 0.25, 0.5033], ["O", "4f", 0.0856, 0.0719, 0.843], ["O", "4f", 0.2616, 0.0706, 0.4164], ["O", "4f", 0.3426, 0.5718, 0.7563]], "relaxed_in": "r²SCAN", "starting_structure": "a guess, made by putting other elements into another crystal's structure, and relaxing or resizing it with learned potentials"}, "ground_state": {"method": "r²SCAN", "program": "dft", "energy_above_hull_meV_per_atom": 1, "magnetic_order": "none"}, "notes_on_the_results": {"notes": ["The remaining notes are on the crystal's structure and ground state.", "The ground state's band edges weren't searched for again with spin–orbit coupling, so its gap with that may be too wide.", "Without spin–orbit coupling, a wide gap in r²SCAN of an oxide of Bi is typically within about 10% of the measured edge of absorption."]}, "run_times": {"this_property": ["r²SCAN single point with band energies, 7 runs (42 atoms, 24 k-points): from 10 s (bands at 1 k-point) to 97 s (bands at 320 k-points) on 16 vCPUs (AMD EPYC), summing to 6.0 min.", "BoltzTraP2, band interpolation and Boltzmann transport (42 atoms, 5 bands, 784 irreducible k-points): 23 s on 4 vCPUs (AMD EPYC).", "Together these used 98 vCPU-minutes."]}}